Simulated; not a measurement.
{"formula": "Ag3Bi3ZrSe8", "space_group": "R-3m", "property": "large polarons", "method": {"name": "r²SCAN+rVV10, by Fröhlich's model and Feynman's solution of it, from the band masses, the Born charges and the vibrations at Γ, with the response to a field in r²SCAN", "program": "dft", "known_error": "In our tests on six simple semiconductors and halides, the electrons' coupling lay within 20% of the value that follows from measurements in five (listed by Devreese, arXiv:cond-mat/0004497) and was half of it in CuCl (whose measured phonon we took from memory), and holes, edges of d or f bands and compounds of Pb, Bi or Po weren't tested."}, "notes": ["Spin–orbit coupling is left out. Where an edge is made of the levels of Bi or Se, other than s levels, it can change that carrier's mass severalfold, and the other values change with the mass.", "Masses are in electron masses, at the polar phonons' energy from each band edge, and α is the Fröhlich coupling. The model leaves out short-range forces, which can trap a carrier whatever its α.", "Here k is in the reciprocal vectors of the cell that is given.", "The remaining notes are on the crystal's structure and ground state.", "r²SCAN+rVV10 puts Cu's and Ag's filled d levels too high, so such a compound's gap is typically 0.6 to 1.1 eV too narrow, and can close.", "With spin–orbit coupling a gap in r²SCAN+rVV10 is usually too narrow, so it needn't be nearer the real one than the gap without."], "caution": "Some of these results are doubtful; see the notes after them.", "values": {"electron_frohlich_coupling": null, "electron_polaron_binding_meV": null, "electron_polaron_mass_m_e": null, "hole_frohlich_coupling": null, "hole_polaron_binding_meV": null, "hole_polaron_mass_m_e": null, "mean_longitudinal_polar_phonon_meV": null}, "structure": {"cell": {"a": 8.234, "c": 19.555}, "sites": [["Ag", "9d", 0.5, 0, 0.5], ["Bi", "9e", 0.5, 0, 0], ["Zr", "3a", 0, 0, 0], ["Se", "6c", 0, 0, 0.2441], ["Se", "18h", 0.156, 0.844, 0.0812]], "relaxed_in": "r²SCAN+rVV10", "starting_structure": "a calculated one from the Alexandria database"}, "ground_state": {"method": "r²SCAN+rVV10", "program": "dft", "energy_above_hull_meV_per_atom": 25, "magnetic_order": "none"}, "notes_on_the_results": {"notes": ["A vibration at Γ is imaginary, at 22i cm⁻¹, so the crystal would distort. That vibration's kinetic energy is 48% Zr, 32% Se and 15% Bi.", "ε∞ is 16.49. What follows is for the undistorted crystal, and leaves out any vibration that stays imaginary with the long wave's own field. By the others, 1/ε∞ − 1/ε₀, as a mean over directions, is 0.0463. The longitudinal polar modes that screen most lie between 12 and 24 meV. Of all this, only ε∞ counts as a value.", "Electrons, at the zone-boundary point k = (0.5, 0, 0.5): the conductivity mass is 0.22, and α uses ⟨√m⟩² = 0.26. Summed over the polar modes, α is 0.72, and with a mean phonon of 16 meV the length √(ħ/2mω) is 30.3 Å. The polaron is bound by 11.6 meV, and its mass is 0.26. With the band's anisotropy, the coupling is taken to add to the polaron's mass as α = 0.85 would in a round band. By direction and band, the masses run from about 0.13 to 0.96 or more, so one mass stands for them only roughly. Another valley at the zone-boundary point k = (0, 0, 1.5), 0.10 eV further from the gap, is left out. None of these numbers for the electrons counts as a value, since the crystal would distort.", "Holes, at the zone-boundary point k = (0, 0.5, 1): the conductivity mass is 0.20, and α uses ⟨√m⟩² = 0.26. Summed over the polar modes, α is 0.72, and with a mean phonon of 16 meV the length √(ħ/2mω) is 30.6 Å. The polaron is bound by 11.5 meV, and its mass is 0.24. With the band's anisotropy, the coupling is taken to add to the polaron's mass as α = 0.92 would in a round band. By direction and band, the masses run from about 0.092 to 0.65 or more, so one mass stands for them only roughly. None of these numbers for the holes counts as a value, since the crystal would distort.", "With so narrow a calculated gap, ε∞ and a light band's mass can be far off, and the polarons' values with them."]}, "run_times": {"this_property": ["r²SCAN+rVV10 finite-difference Γ-point phonons with their ground state, 2 runs (15 atoms): 3.4 min (4×4×4 k-mesh) and 12 min (6×6×6 k-mesh) on 16 vCPUs (Intel Xeon).", "r²SCAN DFPT permittivity and Born charges with their ground state (15 atoms, 4×4×4 k-mesh, 6×6×6 k-mesh for the density and further k-points of its own for the field's response): 7.4 min on 16 vCPUs (Intel Xeon).", "r²SCAN+rVV10 single point with band energies, 2 runs (15 atoms, 4×4×4 k-mesh): 31 s (bands at 98 k-points) and 35 s (bands at 105 k-points) on 16 vCPUs (Intel Xeon).", "r²SCAN+rVV10 single point with band energies, 3 runs (15 atoms, 4×4×4 k-mesh, bands at 10 k-points): 18 to 19 s each on 4 vCPUs (Intel Xeon), summing to 56 s.", "Together these used 6.5 vCPU-hours."]}}